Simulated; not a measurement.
{"formula": "Sr16Ti8O31", "space_group": "P-1", "property": "magnetic ground state among collinear orders", "method": {"name": "r²SCAN+U (U = 1.4 eV on Ti)", "program": "dft", "known_error": "On oxides and halides with a U in our tests, it told rightly whether a magnet has a net moment or is an antiferromagnet in 158 of 184, missed measured ordered moments by 0.3 μB on average, and gave an order to 10 of 11 that really have none. Its competing phases and elements may have used any of our builds. Put on one zero, their energies agreed within 0.13 meV per atom in nine of ten, but about one magnetic run in fifty ended in another state."}, "notes": ["The moments are spins alone, and a site's is that within a sphere whose radius is about 0.4 of its atom's shortest bond.", "A label such as Ti1 counts that element's sites, in the structure's order."], "caution": "Some of these results are doubtful; see the notes after them.", "values": {"magnetic_order": "ferromagnetic", "kind_of_order_is_decided_in_this_method": false, "net_moment_μB_per_formula_unit": 2.0, "magnetisation_T": 0.03, "site_moments_μB": {"Ti1": 0.15, "Ti2": 0.1, "Ti3": 0.15, "Ti4": 0.1}, "list_of_orders": [{"order": "parallel spins", "energy_meV_per_magnetic_atom": 0}, {"order": "no moments", "energy_meV_per_magnetic_atom": 56}]}, "structure": {"cell": {"a": 6.868, "b": 11.022, "c": 11.745, "alpha": 117.83, "beta": 102.06, "gamma": 89.93}, "sites": [["Sr", "2i", 0.0928, 0.0271, 0.8033], ["Sr", "2i", 0.0938, 0.5286, 0.8027], ["Sr", "2i", 0.1484, 0.3457, 0.4452], ["Sr", "2i", 0.1595, 0.8519, 0.4483], ["Sr", "2i", 0.3405, 0.3992, 0.0497], ["Sr", "2i", 0.3415, 0.9006, 0.052], ["Sr", "2i", 0.4053, 0.2202, 0.6957], ["Sr", "2i", 0.407, 0.7287, 0.7013], ["Ti", "2i", 0.1233, 0.6873, 0.1229], ["Ti", "2i", 0.1262, 0.1861, 0.125], ["Ti", "2i", 0.3736, 0.5642, 0.3716], ["Ti", "2i", 0.3735, 0.0618, 0.3737], ["O", "1a", 0, 0, 0], ["O", "1c", 0, 0.5, 0], ["O", "1f", 0.5, 0, 0.5], ["O", "2i", 0.0031, 0.2524, 0.002], ["O", "2i", 0.1123, 0.2753, 0.7948], ["O", "2i", 0.1122, 0.773, 0.797], ["O", "2i", 0.1361, 0.1018, 0.4552], ["O", "2i", 0.1551, 0.5971, 0.4629], ["O", "2i", 0.248, 0.1213, 0.2478], ["O", "2i", 0.2498, 0.8743, 0.2503], ["O", "2i", 0.2538, 0.6233, 0.251], ["O", "2i", 0.2579, 0.3744, 0.2574], ["O", "2i", 0.3629, 0.1482, 0.0451], ["O", "2i", 0.3627, 0.6465, 0.0448], ["O", "2i", 0.3786, 0.4815, 0.6916], ["O", "2i", 0.3862, 0.9779, 0.7033], ["O", "2i", 0.4942, 0.2541, 0.4964]], "relaxed_in": "r²SCAN+U (U = 1.4 eV on Ti)", "starting_structure": "a guess, made by putting other elements into another crystal's structure, and relaxing or resizing it with learned potentials"}, "ground_state": {"method": "r²SCAN+U", "program": "dft", "energy_above_hull_meV_per_atom": 10}, "notes_on_the_results": {"notes": ["By their coarse meshes of k-points, the list's energies can be several meV off.", "The lowest calculated mixture of competing phases rests on the fitted energy of Ti, with which that metal's compounds are usually off by 0.1 eV for each of its atoms, and seldom by over 0.3. Alloys and other metal-rich compounds of Ti are left out in r²SCAN+U, and one of them might lower the mixture.", "The magnetic order is undecided, since the lowest states are too close to rank with confidence. One of them has a net moment of 1.0 μB per formula unit, and the values are for another. The pairs that O bridges at over 140° are Ti–O–Ti at 3.86 to 3.92 Å (174 to 180°).", "This is the lowest state found from 16 collinear starts. The list's distances and energies, per Ti, are from rougher runs with fewer k-points, on the structure relaxed from parallel spins. With the two compared states relaxed and with the full k-points, the best other state lies 45 meV per Ti higher. One rougher run, whose opposed spins are slight within the atomic spheres, ended 3.5 meV per Ti above parallel spins, and isn't counted among the other states. So parallel spins may lead by less or not at all.", "The electrons with a U may settle in several states, and this is the lowest that a search found in this cell.", "It is a half-metal, with its gap in the minority spin.", "The crystal comes out as a metal with its U, which suits insulators: a U favours moments, and an order of charges or orbitals that would open a gap can be missed."]}}